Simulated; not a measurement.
{"formula": "NaNb3Te4O16", "space_group": "P2_1/m", "property": "electric field gradients and quadrupole couplings", "method": {"name": "r²SCAN", "program": "dft", "known_error": "In our tests on 74 crystals, 83 quadrupole couplings of various elements lay typically 10% from the measured ones, and within 25% four times in five, though small ones can be far off."}, "notes": ["The gradients are for atoms at rest. Vzz is the tensor's principal value of largest size. A coupling is the size of eQVzz/h, for the isotope's tabulated quadrupole moment Q (Stone, IAEA, INDC(NDS)-0833, 2021). A site's number counts its element's sites in the structure's order.", "Spin–orbit coupling is left out, which can move the gradients at and beside Te. In our tests it moved some heavy elements' by next to nothing, and Bi's in Bi₂Se₃ by over half.", "The remaining notes are on the crystal's structure and ground state.", "The gap in r²SCAN is typically 20 to 30% too narrow, by our tests."], "caution": "Some of these results are doubtful; see the notes after them.", "structure": {"cell": {"a": 6.635, "b": 7.46, "c": 14.161, "beta": 102.9}, "sites": [["Na", "2a", 0, 0, 0], ["Nb", "2d", 0.5, 0, 0.5], ["Nb", "4f", 0.424, 0.0003, 0.2253], ["Te", "2e", 0.014, 0.25, 0.5025], ["Te", "2e", 0.0706, 0.25, 0.7883], ["Te", "2e", 0.5578, 0.25, 0.0011], ["Te", "2e", 0.9078, 0.25, 0.2253], ["O", "2e", 0.1932, 0.25, 0.9183], ["O", "2e", 0.357, 0.25, 0.1883], ["O", "2e", 0.4901, 0.25, 0.7607], ["O", "2e", 0.5787, 0.25, 0.5201], ["O", "2e", 0.8534, 0.25, 0.0793], ["O", "2e", 0.8761, 0.25, 0.3758], ["O", "4f", 0.1221, 0.5616, 0.2028], ["O", "4f", 0.2025, 0.0601, 0.4928], ["O", "4f", 0.2804, 0.5549, 0.7824], ["O", "4f", 0.3752, 0.5589, 0.0731], ["O", "4f", 0.4533, 0.0338, 0.3574]], "relaxed_in": "r²SCAN", "starting_structure": "a measured one from the Crystallography Open Database"}, "values": {"sites": {"Na": {"Vzz_1e21_V_per_m2": -0.91, "asymmetry": 0.29, "Vzz_axis": "at 33° to its shortest bond (to O)", "isotope": "23Na", "quadrupole_coupling_size_MHz": 2.28, "highest_NQR_line_MHz": 1.16}, "Nb1": {"Vzz_1e21_V_per_m2": -9.17, "asymmetry": 0.75, "isotope": "93Nb", "quadrupole_coupling_size_MHz": 71.0, "highest_NQR_line_MHz": 11.3}, "Nb2": {"Vzz_1e21_V_per_m2": -7.93, "asymmetry": 0.98, "isotope": "93Nb", "quadrupole_coupling_size_MHz": 61.4, "highest_NQR_line_MHz": 9.38}, "Te1": {"Vzz_1e21_V_per_m2": -52.5, "asymmetry": 0.33}, "Te2": {"Vzz_1e21_V_per_m2": -54.6, "asymmetry": 0.38}, "Te3": {"Vzz_1e21_V_per_m2": -48.9, "asymmetry": 0.3}, "Te4": {"Vzz_1e21_V_per_m2": -49.2, "asymmetry": 0.06}, "O1": {"Vzz_1e21_V_per_m2": 11.8, "asymmetry": 0.33, "isotope": "17O", "quadrupole_coupling_size_MHz": 7.29, "highest_NQR_line_MHz": 2.14}, "O2": {"Vzz_1e21_V_per_m2": -2.0, "asymmetry": 0.36, "isotope": "17O", "quadrupole_coupling_size_MHz": 1.24, "highest_NQR_line_MHz": 0.362}, "O3": {"Vzz_1e21_V_per_m2": -2.5, "asymmetry": 0.44, "isotope": "17O", "quadrupole_coupling_size_MHz": 1.55, "highest_NQR_line_MHz": 0.449}, "O4": {"Vzz_1e21_V_per_m2": 1.74, "asymmetry": 0.4, "isotope": "17O", "quadrupole_coupling_size_MHz": 1.07, "highest_NQR_line_MHz": 0.313}, "O5": {"Vzz_1e21_V_per_m2": 9.55, "asymmetry": 0.74, "isotope": "17O", "quadrupole_coupling_size_MHz": 5.91, "highest_NQR_line_MHz": 1.63}, "O6": {"Vzz_1e21_V_per_m2": 14.0, "asymmetry": 0.07, "isotope": "17O", "quadrupole_coupling_size_MHz": 8.66, "highest_NQR_line_MHz": 2.6}, "O7": {"Vzz_1e21_V_per_m2": 9.59, "asymmetry": 0.29, "isotope": "17O", "quadrupole_coupling_size_MHz": 5.93, "highest_NQR_line_MHz": 1.75}, "O8": {"Vzz_1e21_V_per_m2": 9.44, "asymmetry": 0.29, "isotope": "17O", "quadrupole_coupling_size_MHz": 5.84, "highest_NQR_line_MHz": 1.72}, "O9": {"Vzz_1e21_V_per_m2": 10.7, "asymmetry": 0.45, "isotope": "17O", "quadrupole_coupling_size_MHz": 6.62, "highest_NQR_line_MHz": 1.92}, "O10": {"Vzz_1e21_V_per_m2": 10.8, "asymmetry": 0.15, "isotope": "17O", "quadrupole_coupling_size_MHz": 6.7, "highest_NQR_line_MHz": 2.0}, "O11": {"Vzz_1e21_V_per_m2": -1.57, "asymmetry": 0.4, "isotope": "17O", "quadrupole_coupling_size_MHz": 0.973, "highest_NQR_line_MHz": 0.283}}}, "ground_state": {"method": "r²SCAN", "program": "dft", "energy_above_hull_meV_per_atom": 0, "magnetic_order": "none"}, "notes_on_the_results": {"notes": ["Where the asymmetry is near 1, Vzz's sign and axis say little."]}, "run_times": {"this_property": ["r²SCAN single point with electric field gradients (48 atoms, 60 k-points): 24 s on 16 vCPUs (AMD EPYC)."]}}